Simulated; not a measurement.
{"formula": "MgCdTe2", "space_group": "Pmn2_1", "property": "point defect", "of": {"defect": "Cd on Mg's site"}, "method": {"name": "DD-RSH-CAM supercell at one k-point, with the atoms held where r²SCAN+rVV10 left them after a search in PBEsol, and corrected for its size", "program": "VASP 6.6.1, with our DFT code for the band gap and the permittivities, and pydefect 0.10.1 for the correction"}, "notes": ["Charges from +2 to −2 were calculated, in a supercell of 48 atoms whose images lie 10.9 Å apart. There, at one mean-value k-point, away from Γ, VASP relaxed 16 defect structures with PBEsol, and then, with r²SCAN+rVV10, the best at each charge that the defect held. A relaxation stops, often at its first step in the second functional, once it is predicted to gain under 4 meV more in the first or 8 meV in the second, and that gain is counted. One that runs out of steps may have up to 50 meV left. The size correction (after Kumagai and Oba) uses a static permittivity of 8.4 to 8.8 by axis.", "An electron that might trap itself beside it wasn't sought. Only the nearest neighbours are listed, so longer bonds may be left out.", "The remaining notes are on the crystal's structure and ground state.", "The gap in r²SCAN+rVV10 is typically 20 to 30% too narrow, by our tests.", "With spin–orbit coupling a gap in r²SCAN+rVV10 is usually too narrow, so it needn't be nearer the real one than the gap without."], "caution": "Some of these results are doubtful; see the notes after them.", "values": {"host_band_gap_eV": 2.91, "stable_charges": [0], "transition_levels": []}, "structure": {"cell": {"a": 4.587, "b": 7.908, "c": 7.498}, "sites": [["Mg", "2a", 0, 0.0815, 0], ["Cd", "2a", 0, 0.4142, 0.4996], ["Te", "2a", 0, 0.0777, 0.372], ["Te", "2a", 0, 0.4134, 0.8768]], "relaxed_in": "r²SCAN+rVV10", "starting_structure": "a calculated one from the Alexandria database"}, "ground_state": {"method": "r²SCAN+rVV10", "program": "our DFT code", "energy_above_hull_meV_per_atom": 3, "magnetic_order": "none"}, "notes_on_the_results": {"notes": ["VASP then ran DD-RSH-CAM on two of the defect's structures and on the perfect cell, with the atoms held. Those are the states that were stable in r²SCAN or might become so, and the hybrid hasn't tested any other charge. The valence-band top is the perfect cell's highest level, moved by r²SCAN's step from its k-point to the true top, and the gap of 2.9 eV is DD-RSH-CAM's by our DFT code. These values leave out spin–orbit coupling, which narrows the ground state's gap by 0.22 eV. DD-RSH-CAM's share of exact exchange falls from 100% at short range to 17% at long range, which is the inverse of the crystal's electronic permittivity, and is half way between at 0.4 Å.", "The defect is neutral at every Fermi level, with no level found in the gap. No positive state was found to be stable in the gap (though the crossing (+2/0) lies only 0.13 eV inside the valence band). No negative state was found to be stable in the gap.", "Counting from the valence-band top, the study from r²SCAN+rVV10's energies, in HSE06's gap of 2.4 eV, has no level in the gap.", "At a charge of 0, it has 4 Te at 2.81 Å, where Mg had 4 Te at 2.79 Å.", "Another form of this crystal is 1 meV per atom lower, so this one may be unstable to a distortion that this supercell can't hold."], "on_the_method": {"known_error": "This sort of defect wasn't checked systematically, but donors' levels deeper than 0.1 eV were 0.4 eV from measured ones on average, and anion vacancies' 0.2 eV."}}, "run_times": {"this_property": ["Our DFT code, r²SCAN DFPT permittivity and Born charges with their ground state (8 atoms, 54 k-points, further k-points of its own for the field's response): 40 s on 16 vCPUs (AMD EPYC).", "Our DFT code, RPA@r²SCAN dielectric matrix at one q-point with its ground state (8 atoms, 2 k-points, 1,135 empty bands, 150 eV screening cutoff): 23 s on 16 vCPUs (AMD EPYC).", "Our DFT code, DD-RSH-CAM single point (8 atoms, 45 k-points): 58 s on 16 vCPUs (AMD EPYC).", "Our DFT code, DD-RSH-CAM's screened stand-in single point with band energies (8 atoms, 45 k-points, bands at 2 k-points): 79 s on 16 vCPUs (AMD EPYC).", "Our DFT code, r²SCAN single point, 2 runs (8 atoms): 7 s (45 k-points) and 14 s (144 k-points) on 4 vCPUs (AMD EPYC).", "Our DFT code, r²SCAN single point with band energies, 2 runs (8 atoms, 45 k-points): 6 s (bands at 4 k-points) and 11 s (bands at 48 k-points) on 4 vCPUs (AMD EPYC).", "Our DFT code, HSE06 single point with band energies (8 atoms, 45 k-points, bands at 2 k-points): 65 s on 16 vCPUs (AMD EPYC).", "Our DFT code, r²SCAN single point with band energies (8 atoms, 72 k-points, bands at 4 k-points): 13 s on 4 vCPUs (AMD EPYC).", "Our DFT code, r²SCAN DFPT Γ-point phonons, permittivity and Born charges with their ground state (8 atoms, 54 k-points, further k-points of its own for the field's response): 58 s on 16 vCPUs (AMD EPYC).", "pydefect, finite-size charge corrections, 15 runs: 2 to 3 s each on 4 vCPUs (AMD EPYC), summing to 32 s.", "Its runs, timed or not, include those on the perfect crystal, and the semilocal search for the defect's structures."]}}